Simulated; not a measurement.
{"formula": "Sc5Rh4Al", "space_group": "P4/mmm", "property": "plasma frequency and Fermi velocity", "method": {"name": "r²SCAN", "program": "The DFT code and BoltzTraP2 26.3.1", "known_error": "In our tests on 28 metals, its plasma frequencies missed the measured ones by 13% in the median and were mostly too high, most of all in the magnets Fe and FeSn, at 1.7 and 2.6 times the measured."}, "notes": ["BoltzTraP2 interpolated the bands from 14309 irreducible k-points. The sums over the Fermi surface are at 300 K, without spin–orbit coupling. The plasma frequency is Drude's, unscreened. All electrons are taken to have one mean free path λ, which isn't calculated. Correlations that make electrons heavier are left out."], "values": {"plasma_frequency_eV": 3.71, "rms_fermi_velocity_1e5_m_per_s": 5.16, "resistivity_times_mean_free_path_1e-16_ohm_m2": 19.7, "lowest_plasma_frequency_eV": 3.41, "highest_plasma_frequency_eV": 3.85, "resistivity_times_mean_free_path_along_best_axis_1e-16_ohm_m2": 17.2, "resistivity_times_mean_free_path_along_worst_axis_1e-16_ohm_m2": 28.0}, "structure": {"cell": {"a": 3.234, "c": 16.351}, "sites": [["Sc", "1a", 0, 0, 0], ["Sc", "2g", 0, 0, 0.1952], ["Sc", "2g", 0, 0, 0.3891], ["Rh", "2h", 0.5, 0.5, 0.0978], ["Rh", "2h", 0.5, 0.5, 0.2949], ["Al", "1d", 0.5, 0.5, 0.5]], "relaxed_in": "r²SCAN", "starting_structure": "a calculated one from the Open Quantum Materials Database"}, "ground_state": {"method": "r²SCAN", "program": "dft", "energy_above_hull_meV_per_atom": 12, "magnetic_order": "none"}, "notes_on_the_results": {"notes": ["The plasma frequency is 3.85 eV in the ab plane and 3.41 along c, with a root mean square of 3.71. On their own k-mesh, these sums have 0.34 states per eV and atom at the Fermi level.", "The resistivity times λ is 17.2 × 10⁻¹⁶ Ω m² in the ab plane and 28.0 along c, with a harmonic mean of 19.7."]}, "run_times": {"this_property": ["r²SCAN single point with band energies (10 atoms, 288 k-points, bands at 56 k-points): 13 s on 4 vCPUs (AMD EPYC).", "r²SCAN single point with band energies, 28 runs (10 atoms, 288 k-points): from 8 s (bands at 128 k-points) to 28 s (bands at 1,192 k-points) on 16 vCPUs (AMD EPYC), summing to 9.0 min.", "BoltzTraP2, band interpolation and Boltzmann transport, 5 runs (10 atoms, 9 bands): from 7 s (56 irreducible k-points) to 37 s (1,965 irreducible k-points) on 4 vCPUs (AMD EPYC), summing to 71 s.", "BoltzTraP2, band interpolation and Boltzmann transport, 2 runs (10 atoms, 9 bands): 3.0 min (5,166 irreducible k-points) and 25 min (14,309 irreducible k-points) on 32 vCPUs.", "Together these used 17 vCPU-hours."]}}